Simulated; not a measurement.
{"formula": "GaAlN2", "space_group": "Pmc2_1", "property": "barrier to an ion's migration", "of": {"ion": "N", "charge": -3, "mechanism": "vacancy", "path": "the easiest"}, "method": {"name": "r²SCAN in a supercell, on paths from nudged elastic bands in the learned potential PET-MAD", "program": "The DFT code, with UPET 0.3.1 and ASE 3.30 for the paths"}, "notes": ["The barrier is the least energy, above the lowest form of one isolated vacancy, at which the hops that were found join into an endless path. The energy to make the vacancy, its binding to other defects, and zero-point motion are left out.", "The supercell has 64 atoms and repeats every 9.8 Å, with the crystal's lattice held. The vacancy is made by removing N³⁻, against a uniform background charge, so no polaron goes with it. A real vacancy may take a lower charge than that.", "The potential's own values come from structures that the learned potential PET-MAD relaxed and DFT didn't. The potential was trained on r²SCAN, and has no notion of charge.", "The limiting hop is that of DFT's path, and needn't be the one that sets the potential's own barrier.", "An element's sites are numbered in the order in which the structure lists them.", "Fixed settings of the search for hops, unless a run says otherwise: BFGS relaxes the defect's forms to 0.015 eV/Å or for 150 steps, whichever comes first. A band starts with 5 to 9 images between its ends, and has springs of 1 eV/Å² and the improved tangent. FIRE moves it to 0.3 eV/Å or for 25 steps, and then, with its top image climbing and looser limits for the others, to 0.04 eV/Å or for 80 steps. A band that passes a resting place is split there. A top image that hasn't settled is then moved on its own, by BFGS. A hop is given up if its ends relax to other places, if over 0.12 eV/Å is left on its top image, or if an atom jumps over 2.2 Å between images. In a larger cell BFGS relaxes each form and saddle to 0.01 eV/Å or for 110 steps, with a saddle kept from moving along its band. Any band still running 120 minutes into the search is stopped, and so is any relaxation at 180 minutes.", "Fixed settings of DFT's correction of a hop: it takes up to 10 quasi-Newton steps, which start from the potential's force constants and move no atom over 0.2 Å. They end once the next is predicted to change the energy by under 0.02 eV, or 0.06 after the last that is allowed, and that change is added. A saddle whose first forces reach 0.15 eV/Å (rms) is also tested by a step off it, if any step is left.", "The remaining notes are on the crystal's structure and ground state.", "The gap in r²SCAN is typically 20 to 30% too narrow, by our tests."], "caution": "Some of these results are doubtful; see the notes after them.", "values": {"barrier_eV": 2.78, "path_crosses_the_crystal": "along a", "hops_calculated_in_DFT": [{"between": "N2 and N2", "length_Å": 3.14, "direction": "along a", "saddle_above_the_lowest_form_eV": 2.78}, {"between": "N2 and N1", "length_Å": 3.08, "direction": "along ⟨110⟩", "saddle_above_the_lowest_form_eV": 2.84}, {"between": "N2 and N2", "length_Å": 3.08, "direction": "in the bc plane", "saddle_above_the_lowest_form_eV": 2.93}, {"between": "N2 and N1", "length_Å": 3.21, "direction": "along ⟨110⟩", "saddle_above_the_lowest_form_eV": 3.06}, {"between": "N1 and N1", "length_Å": 3.14, "direction": "along a", "saddle_above_the_lowest_form_eV": 3.22}, {"between": "N2 and N1", "length_Å": 3.18, "saddle_above_the_lowest_form_eV": 3.3}, {"between": "N2 and N1", "length_Å": 3.07, "saddle_above_the_lowest_form_eV": 3.31}, {"between": "N1 and N1", "length_Å": 3.17, "direction": "in the bc plane", "saddle_above_the_lowest_form_eV": 3.68}], "energy_above_the_lowest_form_eV": {"N2": 0.0, "N1": 0.2}, "neighbours_of_the_moving_ion": {"at_the_limiting_saddle": "1 Ga at 1.84 Å and 4 Al at 2.21 to 2.33 Å", "nearest_other_atom_there": "N at 2.55 Å", "nearest_Ga_there_had_they_not_moved": "1.61 Å", "nearest_Ga_when_it_is_on_its_lattice_site": "2 at 1.94 Å"}, "by_the_learned_potential_alone": {"barrier_without_size_correction_eV": 4.32, "energies_along_the_limiting_hop_without_size_correction_eV": [0.0, 1.27, 3.18, 4.52, 3.26, 1.3, 0.0], "limiting_hop_bows_by_Å": 0.5}}, "structure": {"cell": {"a": 3.145, "b": 5.438, "c": 5.093}, "sites": [["Ga", "2a", 0, 0.1683, 0], ["Al", "2b", 0.5, 0.3342, 0.4995], ["N", "2a", 0, 0.1734, 0.385], ["N", "2b", 0.5, 0.3404, 0.8712]], "relaxed_in": "r²SCAN", "starting_structure": "an ordered model of a disordered alloy, made by putting other elements into a structure from the Materials Project or the Crystallography Open Database and relaxing it with the learned potential PET-OMat"}, "ground_state": {"method": "r²SCAN", "program": "dft", "energy_above_hull_meV_per_atom": 3, "magnetic_order": "none"}, "notes_on_the_results": {"notes": ["As the potential relaxes it in this supercell, without DFT, the vacancy is lowest at N2. It is 0.11 eV higher at N1.", "The barrier isn't corrected for the strain between the defect and its periodic copies, which is often worth 0.1 eV. The potential's correction, from a cell of 256 atoms (14.9 Å), wasn't applied, since the potential is too far from r²SCAN here. By a sum over point charges, the charge's interaction with its copies makes the barrier too high by about 1.5 eV divided by the static permittivity, which wasn't calculated.", "On the potential's vacancy and saddle, r²SCAN found forces of 0.76 eV/Å (rms). Relaxing them in r²SCAN moved atoms by up to 0.48 Å. That took 4 steps for the vacancy and 6 steps for the saddle.", "By the potential alone, on structures that it relaxed and with its size corrections, joining hops into one network in the ac plane takes 0.04 eV more than its own easiest path.", "Joining hops into one network in all three directions takes 3.06 eV, by a calculation that rests partly on structures which only the potential relaxed.", "The saddle that limits the potential's easiest path in the larger cell lies there at 3.84 eV, against 4.52 eV in the supercell. The potential's own barrier is rough, as any over 3 eV is, since a potential learns few cells that are so squeezed.", "In the supercell the potential has 4.52 eV for the saddle that limits its own easiest path, and on the same structures, with no atom moved, a second potential, PET-OMat, has 3.74 eV.", "The search follows a limited number of forms and hops, and can miss a lower path. Of 12 candidate hops, 8 were followed to a saddle."]}, "run_times": {"this_property": ["The learned potential PET-MAD, relaxations and nudged elastic bands for a vacancy's hops (63 atoms, at least 8 paths, minima and saddles relaxed again with 255 atoms): 9.4 min on 16 vCPUs (AMD EPYC).", "The learned potential PET-MAD, finite-difference Hessian to precondition DFT's steps, 10 runs (63 atoms): 31 to 82 s each on 4 vCPUs, summing to 9.6 min.", "r²SCAN single point, 74 runs (63 atoms, 1 k-point, charged cell): 6 to 21 s each on 4 vCPUs, summing to 16 min.", "Together these used 4.2 vCPU-hours."]}}